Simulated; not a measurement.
{"formula": "TiFe2Ir", "space_group": "P4/mmm", "property": "Bader charges", "method": {"name": "r²SCAN, with Bader's analysis of the density", "program": "our DFT code", "known_error": "In our tests on over 100 crystals, our DFT code's and VASP's mean charges of an element differed by 0.01 e in the median, and by about 0.3 e at most, in perchlorates, where our DFT code's match a calculation with all the electrons."}, "notes": ["A Bader charge is not an oxidation state: in a salt it's usually smaller, and in an alloy it also counts how the atoms share the space.", "Our own script averages the atoms' charges, and gives any maximum of the density on a bond between two like atoms of a non-metal or metalloid to those atoms.", "Electrons between the atoms, as in an electride, count as an atom's unless the density has a maximum there.", "The values leave out spin–orbit coupling.", "The remaining notes are on the crystal's structure and ground state.", "r²SCAN puts the magnetic metals Cr, Fe and Co too low in energy beside many of their compounds, so one that has been made can seem unstable, most of all where that element is among its competing phases.", "r²SCAN can give a metal moments that are too large, or that the real one lacks, and can choose the wrong order."], "structure": {"cell": {"a": 3.625, "c": 4.094}, "sites": [["Ti", "1a", 0, 0, 0], ["Fe", "2e", 0, 0.5, 0.5], ["Ir", "1c", 0.5, 0.5, 0]], "relaxed_in": "r²SCAN", "starting_structure": "a calculated one from the Alexandria database"}, "values": {"mean_charges_e": {"Ti": 1.45, "Fe": 0.08, "Ir": -1.6}, "mean_basin_volumes_Å3": {"Ti": 9.0, "Fe": 12.2, "Ir": 20.4}}, "ground_state": {"method": "r²SCAN", "program": "our DFT code", "energy_above_hull_meV_per_atom": 106, "magnetic_order": "ferrimagnetic"}, "run_times": {"this_property": ["Our DFT code, r²SCAN single point with Bader charges (4 atoms, 3,718 k-points, spin-polarised): 95 s on 4 vCPUs (Intel Xeon)."]}}